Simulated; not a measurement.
{"conductor": "Mo (bcc)", "grain_boundary": "asymmetric 48.9° boundary (1 -4 0)/(-10 -2 7) (Σ51)", "guest": "C", "series": ["One C atom in each repeat of the asymmetric 48.9° boundary (1 -4 0)/(-10 -2 7) (Σ51) of Mo (bcc)"], "method_of_the_energies": "Plane-wave PAW DFT in our DFT code, at 0 K, without vibrations or spin–orbit coupling. The periodic cell has 257 atoms, and two boundaries about 17 Å apart, which an inversion makes alike. r²SCAN relaxed its atoms (to 0.015 eV/Å, on a coarser mesh, and without the program's test for saddles) and its third vector. The energies are single points on a mesh of 16 k-points in the whole zone, in a single layer along the normal, with a Gaussian smearing of 0.15 eV extrapolated to none, and with the search for lower electronic states on. Those in PBEsol and RPBE are on r²SCAN's structures, scaled evenly to each method's own bulk volume. The plane waves fade out smoothly around 540 eV in r²SCAN, 510 eV in PBEsol and 510 eV in RPBE. The segregation energy is the cost of moving the guest to the boundary from the perfect crystal, so a negative one favours the boundary. In the perfect crystal the guest has the lowest of 2 forms that r²SCAN relaxed, in holes that a learned potential proposed or in an atom's place. That cell is fixed, and has 144 sites and 64 k-points. Any of the host's atoms that are gained or lost count at the bulk's energy. The clean boundary has the same cutoffs and k-points.", "method_of_the_resistance": "Landauer transmission at zero bias between two semi-infinite perfect crystals, from plane-wave PAW DFT in our DFT code, in r²SCAN, PBEsol and LAK (the meta-GGA of Lebeda, Aschebrock and Kümmel), all on one structure. The junction's potential comes from a slab of 364 atoms, with about 15 Å or more of each crystal, k-points that span 38 Å or more, a Gaussian smearing of 0.1 eV and no search for lower electronic states. Each crystal's potential comes from a bulk run of its own. The plane waves fade out smoothly around 540 eV in r²SCAN, 510 eV in PBEsol and 570 eV in LAK. The conductance per area, G, is averaged over the electrons' energies at 300 K, with the atoms at rest, and is summed over 42 inequivalent k-points in r²SCAN, on a fixed mesh of 10×8. With G₁ and G₂ the perfect crystals' ballistic conductances, the specific resistance is 1/G − (1/G₁ + 1/G₂)/2, a formula that takes the arriving electrons' directions to be randomised. 1 fΩ m² is 10⁻¹⁵ Ω m². The junction is one boundary of the periodic cell, cut midway to the next on each side, and not relaxed again. The program's second, refined self-consistent run was left out.", "structure_found_by": "The clean boundary is the lowest that r²SCAN relaxed after a search on learned potentials. The learned potential PET-MAD relaxed one C atom in each of 209 of the boundary's holes, which gave 123 unlike sites that lie within 4 Å of its plane and beside a disturbed atom. This series takes that potential's three lowest, and others spread evenly over its ranks. This one was number 2 from the lowest, and r²SCAN relaxed it, with no annealing. The guests repeat with the cell.", "tests": "For three lone O and C atoms at such boundaries in Ru and Cu, finer meshes at the boundary changed the segregation energy by at most 0.025 eV (2.5%). A finer sum over k-points, with 15 Å of each crystal in place of 11, changed the added resistance by at most 3% of itself. Thicker grains weren't tested with a guest. Without one, grains about 1.7 times as thick changed the resistance by 7% in MoSi2, by 4% in Cu and by under 2% in seven other conductors. On 15 ordered grain boundaries in 11 conductors, 25 Å of each crystal in the slab changed the resistance by at most 0.5%. As a second code, SIESTA with TBtrans repeated 21 of our smaller general boundaries and faults in PBEsol, on the same structures and by the same formula. Of those, 9 had guests, and all were drawn at random. Our DFT code's whole resistance differed from SIESTA's by a median 0.9%, and by at most 19%.", "lab_check": "We found no usable measurement of what a known amount of an impurity adds to a boundary's resistance. On elemental metals' clean boundaries this method missed its lab check, as in earlier studies, since real polycrystals resisted up to several times as much. These energies haven't been compared with measurements.", "geometry": {"chosen": "At random, from the boundaries with unlike planes on the two sides that fit a small periodic cell, are turned by over 15° and lie over 10° from a symmetric one, leaving out those near Σ3 to Σ11. It stands for a general boundary, but isn't a draw from a real film's.", "lower grain": {"plane": "(1 -4 0)", "along_x": "[0 0 -1]"}, "upper grain": {"plane": "(-10 -2 7)", "along_x": "[-1 -2 -2]"}, "disorientation_deg": 48.9, "that_smallest_equivalent_rotation's_axis_from_the_boundary's_normal_deg": 46, "sigma": 51, "largest_strain_of_either_grain_in_the_plane_percent": 0.0, "r²SCAN_lattice_constants_A": [3.151, 3.151, 3.151]}, "guests_per_nm2": 0.81, "segregation_energy_eV": {"r²SCAN": -2.22, "PBEsol": -2.26, "RPBE": -2.01}, "resistance": {"r²SCAN": {"specific_resistance_fOhm_m2": 0.986, "conductance_per_fOhm_m2": 0.5522, "perfect_crystal's_ballistic_conductance_per_fOhm_m2": {"lower grain": 1.24, "upper grain": 1.18}, "percent_of_channels_reflected": {"lower grain": 55.6, "upper grain": 53.4}, "percent_that_must_reflect_for_want_of_a_channel_at_the_same_wavevector_of_this_cell": {"lower grain": 9.0, "upper grain": 4.0}, "change_in_the_resistance_on_every_other_k_point_percent": 0.0}, "PBEsol": {"specific_resistance_fOhm_m2": 0.947, "conductance_per_fOhm_m2": 0.573, "perfect_crystal's_ballistic_conductance_per_fOhm_m2": {"lower grain": 1.28, "upper grain": 1.22}, "percent_of_channels_reflected": {"lower grain": 55.4, "upper grain": 53.1}, "percent_that_must_reflect_for_want_of_a_channel_at_the_same_wavevector_of_this_cell": {"lower grain": 9.0, "upper grain": 4.0}, "change_in_the_resistance_on_every_other_k_point_percent": 0.8}, "LAK": {"specific_resistance_fOhm_m2": 1.04, "conductance_per_fOhm_m2": 0.5285, "perfect_crystal's_ballistic_conductance_per_fOhm_m2": {"lower grain": 1.2, "upper grain": 1.14}, "percent_of_channels_reflected": {"lower grain": 55.8, "upper grain": 53.7}, "percent_that_must_reflect_for_want_of_a_channel_at_the_same_wavevector_of_this_cell": {"lower grain": 9.0, "upper grain": 4.0}, "change_in_the_resistance_on_every_other_k_point_percent": -0.1}}, "its_range_across_methods_as_percent_of_their_mean": 9.0, "resistivity_that_one_such_boundary_across_a_line_every_10_nm_would_add_uOhm_cm": {"r²SCAN": 9.86, "PBEsol": 9.47, "LAK": 10.4}, "the_clean_boundary": {"r²SCAN_energy_J_m2": 2.24, "specific_resistance_fOhm_m2": {"r²SCAN": 1.02, "PBEsol": 0.982, "LAK": 1.07}}, "added_resistance": {"fOhm_m2": {"r²SCAN": -0.033, "PBEsol": -0.035, "LAK": -0.03}, "as_percent_of_the_clean": {"r²SCAN": -3.2, "PBEsol": -3.6, "LAK": -2.8}, "agreement": "Every method has the resistance fall.", "fOhm_m2_on_every_other_k_point": {"r²SCAN": -0.039, "PBEsol": -0.039, "LAK": -0.038}}, "the_boundary": {"about": "In r²SCAN, against the perfect crystal with as many atoms. An atom is disturbed if its dozen or so nearest neighbours lie, as a root mean square, over 0.27 Å from their places on either side. Those counts, the distances and the holes are of the host's atoms alone. A guest's neighbours reach to 1.25 times its shortest bond to another element, allowing for the atoms' sizes.", "guests": [{"height_over_the_boundary's_plane_A": -1.4, "neighbours_A": [["Mo", 2.08], ["Mo", 2.18], ["Mo", 2.21], ["Mo", 2.22], ["Mo", 2.28], ["Mo", 2.34], ["Mo", 2.35]], "Voronoi_volume_A3": 10.2, "Bader_charge_e": -1.48}], "the_guest_in_the_bulk": {"sort": "an added atom", "neighbours_A": [["Mo", 1.95], ["Mo", 1.95], ["Mo", 2.18], ["Mo", 2.18], ["Mo", 2.18], ["Mo", 2.18]], "Voronoi_volume_A3": 9.2, "Bader_charge_e": -1.56}, "farthest_that_a_host_atom_moved_A": 0.16, "with_the_guests": {"repeat's_area_A2": 122.8, "excess_volume_A3_per_A2": 0.28, "disturbed_atoms_per_nm2": 34.2, "thickness_of_their_layer_A": 6.4, "change_in_pairs_within_3.8_A_per_nm2": {"Mo–Mo": -9.0}, "shortest_distances_A": {"Mo–Mo": {"here": 2.43, "in_the_bulk": 2.73}}, "roomiest_hole's_distance_to_its_atoms_A": {"here": 2.17, "in_the_bulk": 1.76}}, "clean": {"repeat's_area_A2": 122.8, "excess_volume_A3_per_A2": 0.25, "disturbed_atoms_per_nm2": 34.2, "thickness_of_their_layer_A": 6.2, "change_in_pairs_within_3.8_A_per_nm2": {"Mo–Mo": -9.0}, "shortest_distances_A": {"Mo–Mo": {"here": 2.43, "in_the_bulk": 2.73}}, "roomiest_hole's_distance_to_its_atoms_A": {"here": 2.2, "in_the_bulk": 1.76}}}, "structure": {"repeat_in_the_plane_A": [[9.4523, 0.0, 0.0], [0.0, 12.991, 0.0]], "lower_crystal": {"fills_the_heights_below_A": 0.0, "vectors_A": [[-3.1508, 0.0, 0.0], [0.0, -12.991, 0.0], [1.5754, -4.9671, 0.3821]], "atoms_A": [["Mo", 5.514, 8.979, -0.191]]}, "atoms_between_A": [["Mo", 3.94, 4.011, 0.184], ["Mo", 7.089, 4.012, 0.189], ["Mo", 0.788, 4.009, 0.196], ["Mo", 8.662, 12.037, 0.569], ["Mo", 2.361, 12.038, 0.573], ["Mo", 5.512, 12.036, 0.575], ["Mo", 0.788, 7.071, 0.946], ["Mo", 3.941, 7.072, 0.953], ["Mo", 7.09, 7.065, 0.971], ["Mo", 2.363, 2.101, 1.331], ["Mo", 5.512, 2.099, 1.341], ["Mo", 8.66, 2.095, 1.354], ["Mo", 0.783, 10.13, 1.703], ["Mo", 3.934, 10.127, 1.718], ["Mo", 7.083, 10.122, 1.734], ["Mo", 2.366, 5.162, 2.081], ["Mo", 8.665, 5.158, 2.097], ["Mo", 5.515, 5.157, 2.11], ["Mo", 3.938, 0.184, 2.493], ["Mo", 7.09, 0.187, 2.496], ["Mo", 0.782, 0.183, 2.499], ["Mo", 8.664, 8.217, 2.858], ["Mo", 2.37, 8.223, 2.863], ["Mo", 5.515, 8.211, 2.885], ["Mo", 3.944, 3.244, 3.235], ["Mo", 7.086, 3.244, 3.245], ["Mo", 0.789, 3.235, 3.252], ["Mo", 8.655, 11.284, 3.616], ["Mo", 2.357, 11.282, 3.643], ["Mo", 5.508, 11.272, 3.648], ["Mo", 0.79, 6.324, 3.98], ["Mo", 3.957, 6.302, 4.009], ["Mo", 7.081, 6.311, 4.061], ["Mo", 5.514, 1.329, 4.388], ["Mo", 2.343, 1.338, 4.389], ["Mo", 8.659, 1.318, 4.429], ["Mo", 0.792, 9.392, 4.708], ["Mo", 3.931, 9.369, 4.761], ["Mo", 7.062, 9.351, 4.786], ["Mo", 2.382, 4.406, 5.056], ["Mo", 8.652, 4.438, 5.081], ["Mo", 5.522, 4.425, 5.177], ["Mo", 3.947, 12.406, 5.566], ["Mo", 7.071, 12.447, 5.57], ["Mo", 0.787, 12.441, 5.576], ["Mo", 2.424, 7.439, 5.869], ["Mo", 8.643, 7.451, 5.911], ["Mo", 5.547, 7.411, 5.992], ["Mo", 3.989, 2.436, 6.216], ["Mo", 7.113, 2.517, 6.26], ["Mo", 0.644, 2.504, 6.382], ["Mo", 8.589, 10.486, 6.539], ["Mo", 5.389, 10.469, 6.697], ["Mo", 2.33, 10.63, 6.774], ["Mo", 0.817, 5.592, 6.95], ["Mo", 3.981, 5.586, 7.11], ["C", 8.679, 3.978, 7.239], ["Mo", 2.496, 0.588, 7.409], ["Mo", 7.217, 5.44, 7.433], ["Mo", 5.53, 0.612, 7.544], ["Mo", 0.89, 8.597, 7.548], ["Mo", 8.743, 0.342, 7.654], ["Mo", 3.933, 8.556, 7.74], ["Mo", 2.442, 3.563, 7.834], ["Mo", 7.058, 8.545, 7.904], ["Mo", 5.348, 3.533, 8.153], ["Mo", 6.797, 11.523, 8.444], ["Mo", 7.886, 2.613, 8.736], ["Mo", 9.051, 7.186, 9.062], ["Mo", 9.06, 10.389, 9.105], ["Mo", 0.296, 4.572, 9.231], ["Mo", 1.012, 1.957, 9.397], ["Mo", 1.552, 12.296, 9.409], ["Mo", 2.57, 6.96, 9.454], ["Mo", 2.145, 9.693, 9.627], ["Mo", 4.173, 12.037, 9.729], ["Mo", 3.723, 1.659, 9.768], ["Mo", 5.289, 6.665, 9.95], ["Mo", 3.213, 4.413, 9.974], ["Mo", 4.856, 9.356, 10.016], ["Mo", 6.3, 1.223, 10.421], ["Mo", 5.856, 3.984, 10.543], ["Mo", 7.393, 8.95, 10.762], ["Mo", 6.892, 11.609, 10.881], ["Mo", 7.798, 6.164, 10.956], ["Mo", 8.919, 0.839, 11.159], ["Mo", 8.403, 3.508, 11.165], ["Mo", 0.537, 8.503, 11.425], ["Mo", 0.074, 11.22, 11.442], ["Mo", 1.041, 5.869, 11.555], ["Mo", 1.604, 3.163, 11.728], ["Mo", 2.164, 0.5, 11.795], ["Mo", 2.712, 10.829, 11.912], ["Mo", 3.205, 8.123, 11.988], ["Mo", 3.699, 5.532, 12.177], ["Mo", 4.235, 2.772, 12.325], ["Mo", 4.744, 0.142, 12.37], ["Mo", 5.263, 10.432, 12.537], ["Mo", 5.785, 7.773, 12.621], ["Mo", 6.309, 5.107, 12.855], ["Mo", 6.84, 2.383, 12.981], ["Mo", 7.373, 12.749, 13.128], ["Mo", 7.911, 10.022, 13.252], ["Mo", 8.415, 7.385, 13.326], ["Mo", 8.951, 4.695, 13.494], ["Mo", 0.035, 2.009, 13.608], ["Mo", 0.568, 12.346, 13.744], ["Mo", 1.101, 9.648, 13.848], ["Mo", 1.597, 6.997, 13.96], ["Mo", 2.127, 4.323, 14.102], ["Mo", 2.659, 1.641, 14.228], ["Mo", 3.189, 11.96, 14.34], ["Mo", 3.702, 9.285, 14.456], ["Mo", 4.22, 6.628, 14.593], ["Mo", 4.744, 3.95, 14.731], ["Mo", 5.268, 1.266, 14.868], ["Mo", 5.795, 11.587, 14.976], ["Mo", 6.315, 8.908, 15.098], ["Mo", 6.85, 6.242, 15.233], ["Mo", 7.378, 3.555, 15.386], ["Mo", 7.91, 0.884, 15.518], ["Mo", 8.433, 11.193, 15.633], ["Mo", 8.959, 8.519, 15.763], ["Mo", 0.027, 5.854, 15.88], ["Mo", 0.555, 3.179, 16.029], ["Mo", 1.087, 0.504, 16.148], ["Mo", 1.603, 10.818, 16.265], ["Mo", 2.129, 8.144, 16.389], ["Mo", 2.652, 5.471, 16.52]], "upper_crystal": {"fills_the_heights_above_A": 16.583, "vectors_A": [[9.4523, 0.0, 0.0], [0.0, 12.991, 0.0], [0.5251, -2.6746, 0.1274]], "atoms_A": [["Mo", 2.652, 5.471, 16.52]]}}, "run_times": ["relaxations of the guest in the boundary's holes, on the learned potential PET-MAD (257 atoms): 922 s on 32 vCPUs (AMD EPYC).", "r²SCAN relaxation of the boundary with its guest, in our DFT code (257 atoms): 26 s on one H200.", "r²SCAN single points of the grains' perfect crystals, in our DFT code, 2 runs (1 atoms): 8 to 14 s each on one H200.", "r²SCAN relaxation of the clean boundary, in our DFT code (255 atoms): 17 s on one H200.", "relaxations of the guest in the perfect crystal's holes, on the learned potential PET-MAD (145 atoms): 44 s on 32 vCPUs (AMD EPYC).", "r²SCAN relaxation of the guest in the perfect crystal, in our DFT code, 2 runs (144 to 145 atoms): 14 to 24 s each on one H200.", "r²SCAN single point of the perfect supercell, in our DFT code, 2 runs (144 atoms): 8 to 79 s each on one H200.", "r²SCAN single point of the guest in the perfect crystal, in our DFT code (145 atoms): 89 s on one H200.", "PBEsol relaxation of the bulk, in our DFT code (1 atoms): 7 s on 16 vCPUs (AMD EPYC).", "PBEsol single point of the guest in the perfect crystal, in our DFT code (145 atoms): 55 s on one H200.", "PBEsol single point of the perfect supercell, in our DFT code (144 atoms): 38 s on one H200.", "RPBE relaxation of the bulk, in our DFT code (1 atoms): 9 s on 16 vCPUs (AMD EPYC).", "RPBE single point of the guest in the perfect crystal, in our DFT code (145 atoms): 60 s on one H100.", "RPBE single point of the perfect supercell, in our DFT code (144 atoms): 38 s on one H200.", "r²SCAN single point of the bicrystal with its guests, in our DFT code (257 atoms): 149 s on one H200.", "PBEsol single point of the bicrystal with its guests, in our DFT code (257 atoms): 81 s on one H200.", "PBEsol single points of the grains' perfect crystals, in our DFT code (1 atoms): 10 s on one H200.", "RPBE single point of the bicrystal with its guests, in our DFT code (257 atoms): 86 s on one H200.", "RPBE single points of the grains' perfect crystals, in our DFT code (1 atoms): 11 s on one H200.", "r²SCAN single point of the bicrystal, in our DFT code (255 atoms): 132 s on one H200.", "PBEsol single point of the bicrystal, in our DFT code (255 atoms): 97 s on one H200.", "RPBE single point of the bicrystal, in our DFT code (255 atoms): 71 s on one H200.", "r²SCAN transmission in our DFT code, 2 runs (363 to 364 atoms): 367 to 380 s each on one H200.", "PBEsol transmission in our DFT code, 2 runs (363 to 364 atoms): 322 to 362 s each on one H200.", "LAK transmission in our DFT code, 2 runs (363 to 364 atoms): 389 to 402 s each on one H200.", "r²SCAN relaxation of the boundary with its guests taken out again, in our DFT code (255 atoms): 21 s on one H200."]}